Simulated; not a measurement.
{"formula": "CdZn(SeCN)4", "space_group": "I-4", "property": "refractive index and optical absorption", "method": {"name": "r²SCAN by independent particles, moved to HSE06's gap, without excitons, local fields, phonons or spin–orbit coupling", "program": "dft", "known_error": "In our tests on 54 crystals with direct gaps over 1.2 eV, it missed the refractive index measured below the gap by 3% on average, while Abbe numbers were about a quarter too high, and absorption near the edge was often only half the measured."}, "notes": ["Local fields, which are strong in a molecule or a molecular ion, would lower the index most along its bonds, and can halve the birefringence.", "The remaining notes are on the crystal's structure and ground state.", "The gap in r²SCAN is typically 20 to 30% too narrow, by our tests."], "values": {"refractive_index_at_long_wavelengths": 1.94, "electronic_permittivity": 3.78, "refractive_index_at_589_nm": 2.01, "refractive_index_at_589_nm_by_polarisation": {"across c": 2.05, "along c": 1.94}, "birefringence_at_long_wavelengths": 0.088, "birefringence_at_589_nm": 0.105, "abbe_number": 19, "onset_of_direct_absorption_at_1_per_μm_eV": 4.48, "onset_above_band_gap_eV": 0.29, "onset_of_direct_absorption_at_10_per_μm_eV": 4.59, "direct_absorption_at_589_nm_per_μm": 0, "efficiency_of_an_ideal_solar_cell_0.5_μm_thick_by_direct_absorption_percent": 0.0}, "structure": {"cell": {"a": 11.307, "c": 4.833}, "sites": [["Cd", "2a", 0, 0, 0], ["Zn", "2c", 0, 0.5, 0.25], ["C", "8g", 0.0686, 0.283, 0.8901], ["N", "8g", 0.0408, 0.365, 0.0195], ["Se", "8g", 0.1151, 0.1587, 0.6856]], "relaxed_in": "r²SCAN", "starting_structure": "a measured one from the Crystallography Open Database"}, "ground_state": {"method": "r²SCAN", "program": "dft", "energy_above_hull_meV_per_atom": 346, "magnetic_order": "none"}, "notes_on_the_results": {"notes": ["Every transition is moved up by 0.68 eV, which makes the least direct gap 4.44 eV, as in HSE06. The band gap in HSE06 is 4.19 eV, and without phonons nothing is absorbed between the two.", "The transition across r²SCAN's least direct gap, at Γ, is weak: its Kane energy 2|p|²/m is 0.23 eV, as a mean over polarisations (0.00 across c and 0.70 along c). The first transition at that point whose mean Kane energy is 1 eV or more lies 0.12 eV higher.", "The polarisations' onsets lie close together: their spread, from where one reaches 1 per μm to where all do, is 0.04 eV.", "Up to 11 eV, the mean ε₂, smoothed by 0.1 eV, has 5 peaks, of which the lowest in energy and the most prominent are 2.6 at 4.7 eV, 7.3 at 5.4 eV, 8.1 at 5.9 eV and 6.3 at 6.9 eV.", "The onsets share the error of HSE06's gap. In our tests on crystals other than halides to which it gave 4 to 6 eV, HSE06 missed 14 measured band gaps by 0.4 eV on average, nearly always too narrow, and 28 edges of absorption by as much, either way."]}, "run_times": {"this_property": ["HSE06 single point with band energies (14 atoms, 24 k-points, bands at 1 k-point): 17 s on 16 vCPUs (AMD EPYC).", "r²SCAN single point with independent-particle optics (14 atoms, 81 k-points, 125 bands, k·p interpolation between the k-points): 60 s on 4 vCPUs (AMD EPYC).", "r²SCAN single point with independent-particle optics (14 atoms, 81 k-points, 1 k-point for the optics, 31 empty bands): 33 s on 4 vCPUs (AMD EPYC).", "Together these used 11 vCPU-minutes."]}}